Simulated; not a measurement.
{"material": "amorphous SiO₂/largely crystalline HfO₂ with an oxide layer of Po, at 3.6×10¹⁴ cations/cm²", "family": "thinner and thicker dipole layers between amorphous silica and largely crystalline hafnia", "design": {"dopant": "Po", "codopant": null, "share": 50, "cations": 4}, "added_cations_1e14_per_cm2": {"Po": 3.63}, "method": "Learned potentials made this structure. NEP89 quenched the two films, and PET-MAD relaxed them, and then, with every mass set to 25 u, melted the middle of the stack at 5000 K, held it at 3200 K for 4.5 ps, cooled it to 1400 K in 9 ps and then to 100 K, and relaxed it. r²SCAN at 500 eV (PAW, Γ point, dipole correction) then relaxed it for up to 12 steps, towards 0.12 eV/Å. Atoms tagged 0 stayed where the potentials put them, and those tagged 2 moved as one body. The undoped stacks' and crystalline oxides' values were calculated beforehand in the DFT code, with the same PAW files. A threshold shift is the vacuum step of a blank, which is the same stack with a layer of HfO₂, less this stack's. The blank's layer has as many cations as this one. What HSE06 adds to the blank is taken from a blank with eight. No cell was tested for whether bonds still join the silica to the hafnia.", "check_against_measurements": "At this dose the method failed its check. With La, Al and Y, mean shifts from the blank were 0.165 V off, where predicting no shift gives 0.166, though the three came out in the measured order. From the stack with no layer, which wasn't the check's zero, they were 0.05 V off. The measured values were interpolated or scaled from other doses, and the other elements and quantities are unchecked at this one. No measured shift was compared for Po.", "limits": "There is no silicon channel, gate metal or fixed charge, and the layer was put at the interface by hand. The potentials have no explicit long-range electrostatics. PET-MAD's energies favour large dipoles more than r²SCAN's do, so it probably exaggerates differences between layers. The slab's free faces can set its gap. The melt's height is fixed by an assumed volume for each oxide, which the added thickness mostly repeats.", "note": "This is one small glass. Its step scatters from glass to glass by 0.6 to 1.2 V, depending on the layer, so only the mean of many is a prediction. A state's shares are as the DFT code divides it among the atoms, and another division would give other shares.", "zero_of_the_shifts": "The blank only adds HfO₂ to HfO₂, which should shift nothing, yet its vacuum step lies 0.21 ± 0.05 V from that of the stack with no layer, for an unknown cause. So the zero of these shifts is unsure by about that much, and those from the blank were mostly more negative than the measured ones.", "threshold_shift_of_all_cells_V": {"mean": -0.795, "standard_error": 0.072, "cells": 125, "mean_from_the_stack_with_no_layer": -0.567}, "r2SCAN": {"vacuum_step_hafnia_less_silica_eV": -1.533, "slab_gap_eV": 3.617, "highest_filled_state_shares": {"O": 0.96, "Si": 0.0, "Hf": 0.04, "Po": 0.0}, "lowest_empty_state_shares": {"O": 0.43, "Si": 0.02, "Hf": 0.07, "Po": 0.49}, "threshold_shift_V": -0.361, "largest_force_left_eV_per_angstrom": 0.068, "dopants": {"Po": {"effective_coordination_number": 3.77, "oxygen_bond_angstrom": 2.081, "share_of_its_oxygens_on_Si": 0.33, "share_of_its_oxygens_on_Hf": 0.67}}, "Si_O_Si_bridges": 43, "oxygens_on_one_Si": 10, "O_O_bonds": 0}, "structure_from_the_learned_potentials": {"cell_angstrom": [10.5, 10.5, 28.0], "elements": "O O O Si O Si O Si O O O Si Si O Si O Si O O Si O O O Si Si O O O Si Si O Si O Si O Si O Si O Si O O Si O Si O O O O Si O O O O O O O O O O Si O Si O Si O O O O O Si O O O O O Hf O Hf Hf Hf Hf O O O O Hf O O Hf O O Hf O O Hf O O Hf O O O Hf O O O O Hf O Hf Hf O O O Hf O Hf O Hf O Hf O O Hf O O O O O O O O O O Hf Hf O Hf O Hf O O Hf O O Po O Po O O O O Po Po O O", "tags": "000101100101110000010110110111000110101010011011010010101100001101010001111121112211212122222212221121112121221222111212111222212112112122122112111111111111", "positions_angstrom": [[5.747, 2.725, 7.615], [1.735, 3.892, 5.647], [0.318, 4.396, 7.793], [6.125, 3.256, 9.155], [6.294, 5.914, 7.475], [2.343, 3.47, 15.721], [1.266, 3.691, 10.05], [0.259, 4.372, 6.166], [9.318, 0.576, 5.385], [5.668, 3.928, 12.305], [5.131, 6.697, 5.38], [9.51, 9.527, 10.49], [0.594, 4.956, 9.274], [1.208, 1.9, 12.172], [8.843, 1.992, 6.045], [10.344, 5.91, 5.763], [7.461, 5.685, 8.577], [9.013, 8.357, 6.025], [1.593, 8.544, 7.749], [6.852, 8.085, 10.362], [6.5, 4.325, 5.424], [5.545, 8.849, 9.797], [9.302, 9.513, 12.108], [5.953, 2.95, 6.026], [1.513, 7.957, 9.261], [4.372, 6.158, 11.594], [3.918, 0.04, 8.612], [9.77, 5.363, 10.139], [9.515, 5.104, 11.729], [4.179, 8.94, 8.964], [9.634, 3.344, 5.555], [9.035, 6.769, 6.227], [1.346, 0.962, 8.417], [1.514, 3.444, 11.659], [7.729, 1.812, 16.129], [6.416, 5.857, 5.846], [0.283, 8.585, 10.093], [2.049, 9.017, 6.266], [6.652, 2.331, 10.442], [10.226, 0.905, 8.448], [7.042, 6.552, 9.868], [4.352, 7.884, 7.718], [3.193, 3.701, 6.375], [1.467, 6.333, 9.213], [4.456, 4.586, 11.384], [0.735, 9.336, 5.409], [2.935, 8.442, 9.904], [3.07, 3.847, 11.849], [9.304, 1.963, 7.614], [7.0, 3.077, 11.874], [8.743, 6.346, 7.8], [9.842, 10.011, 7.721], [0.371, 4.428, 12.335], [4.4, 3.028, 5.462], [6.694, 8.09, 11.986], [3.531, 5.275, 6.856], [4.896, 4.118, 9.823], [3.3, 4.724, 15.328], [7.236, 1.981, 5.71], [2.794, 10.474, 6.374], [9.833, 9.723, 6.121], [7.792, 6.409, 5.272], [1.164, 1.496, 13.78], [2.159, 0.253, 14.303], [3.943, 6.858, 6.482], [9.75, 0.572, 9.978], [7.516, 4.09, 8.894], [10.298, 8.452, 14.323], [2.828, 7.73, 5.669], [3.059, 2.506, 7.497], [2.815, 0.906, 7.727], [8.149, 8.914, 9.867], [4.924, 9.798, 14.034], [2.159, 2.859, 19.151], [8.134, 9.382, 16.048], [5.891, 5.394, 19.379], [0.54, 5.63, 22.298], [4.849, 0.417, 17.318], [7.718, 8.836, 17.974], [9.296, 0.487, 16.082], [2.291, 8.295, 21.193], [7.539, 5.631, 22.298], [8.246, 4.113, 11.8], [7.467, 6.966, 17.423], [7.541, 6.883, 20.714], [2.983, 2.112, 16.412], [9.289, 8.294, 21.196], [1.092, 4.075, 16.542], [7.538, 4.159, 20.91], [5.786, 3.044, 21.2], [0.539, 9.41, 20.91], [9.288, 4.483, 22.725], [7.541, 0.379, 22.304], [7.537, 1.633, 20.722], [7.323, 2.175, 13.199], [0.54, 0.378, 22.304], [5.794, 9.732, 22.726], [2.289, 4.481, 22.728], [1.436, 8.871, 15.231], [0.124, 1.797, 17.446], [7.542, 9.412, 20.907], [5.852, 8.812, 18.926], [3.92, 2.086, 18.322], [0.407, 9.795, 16.783], [5.784, 1.675, 22.677], [9.816, 5.553, 18.423], [2.288, 6.923, 22.666], [0.547, 3.86, 18.38], [5.789, 6.926, 22.668], [4.038, 5.631, 22.296], [3.477, 6.63, 15.649], [4.036, 4.158, 20.908], [9.287, 9.73, 22.728], [9.291, 1.673, 22.677], [4.08, 0.45, 15.359], [3.304, 9.189, 16.242], [7.594, 2.178, 18.343], [2.287, 1.671, 22.679], [0.699, 7.054, 18.399], [5.787, 4.485, 22.722], [3.974, 9.146, 18.158], [4.171, 7.049, 17.524], [7.362, 3.972, 17.335], [2.287, 3.041, 21.203], [0.539, 6.882, 20.713], [4.04, 6.884, 20.713], [2.292, 9.729, 22.723], [1.899, 5.498, 18.82], [9.292, 6.924, 22.67], [9.452, 8.296, 18.978], [2.23, 8.319, 19.073], [0.539, 1.631, 20.721], [8.442, 0.346, 18.141], [1.495, 7.216, 16.492], [9.287, 3.043, 21.202], [4.028, 5.559, 18.876], [4.036, 1.632, 20.721], [5.792, 8.295, 21.194], [4.125, 3.993, 17.783], [4.042, 0.378, 22.304], [4.044, 9.411, 20.91], [9.172, 3.138, 19.136], [7.68, 5.472, 18.588], [0.539, 4.158, 20.911], [10.225, 1.086, 14.414], [6.775, 3.206, 14.967], [1.766, 2.883, 14.332], [4.486, 8.028, 12.872], [5.799, 2.448, 19.099], [2.632, 7.676, 14.069], [2.699, 0.318, 18.598], [5.165, 2.138, 15.008], [0.658, 0.26, 18.685], [8.518, 8.172, 13.447], [9.212, 6.49, 12.504], [5.103, 6.958, 14.465]]}, "structure_after_r2SCAN": {"cell_angstrom": [10.5, 10.5, 28.0], "elements": "O O O Si O Si O Si O O O Si Si O Si O Si O O Si O O O Si Si O O O Si Si O Si O Si O Si O Si O Si O O Si O Si O O O O Si O O O O O O O O O O Si O Si O Si O O O O O Si O O O O O Hf O Hf Hf Hf Hf O O O O Hf O O Hf O O Hf O O Hf O O Hf O O O Hf O O O O Hf O Hf Hf O O O Hf O Hf O Hf O Hf O O Hf O O O O O O O O O O Hf Hf O Hf O Hf O O Hf O O Po O Po O O O O Po Po O O", "tags": "000101100101110000010110110111000110101010011011010010101100001101010001111121112211212122222212221121112121221222111212111222212112112122122112111111111111", "positions_angstrom": [[5.747, 2.725, 7.615], [1.735, 3.892, 5.647], [0.318, 4.396, 7.793], [6.161, 3.213, 9.124], [6.294, 5.914, 7.475], [2.627, 3.392, 15.392], [1.428, 3.735, 9.967], [0.259, 4.372, 6.166], [9.318, 0.576, 5.385], [5.836, 3.839, 12.222], [5.131, 6.697, 5.38], [9.544, 9.524, 10.476], [0.67, 4.974, 9.245], [1.428, 1.806, 11.894], [8.843, 1.992, 6.045], [10.344, 5.91, 5.763], [7.461, 5.685, 8.577], [9.013, 8.357, 6.025], [1.593, 8.544, 7.749], [6.925, 8.099, 10.308], [6.5, 4.325, 5.424], [5.578, 8.842, 9.787], [9.303, 9.448, 12.082], [5.953, 2.95, 6.026], [1.55, 7.968, 9.259], [4.551, 6.107, 11.549], [3.918, 0.04, 8.612], [9.867, 5.36, 10.14], [9.611, 4.982, 11.702], [4.204, 8.947, 8.952], [9.634, 3.344, 5.555], [9.035, 6.769, 6.227], [1.346, 0.962, 8.417], [1.666, 3.408, 11.551], [8.076, 1.766, 15.858], [6.416, 5.857, 5.846], [0.33, 8.59, 10.103], [2.049, 9.017, 6.266], [6.7, 2.211, 10.326], [10.226, 0.905, 8.448], [7.072, 6.552, 9.865], [4.352, 7.884, 7.718], [3.193, 3.701, 6.375], [1.529, 6.352, 9.175], [4.599, 4.535, 11.354], [0.735, 9.336, 5.409], [2.974, 8.444, 9.908], [3.205, 3.828, 11.814], [9.304, 1.963, 7.614], [7.124, 2.93, 11.744], [8.743, 6.346, 7.8], [9.842, 10.011, 7.721], [0.485, 4.308, 12.276], [4.4, 3.028, 5.462], [6.816, 8.089, 11.93], [3.531, 5.275, 6.856], [4.95, 4.068, 9.793], [3.603, 4.609, 14.94], [7.236, 1.981, 5.71], [2.794, 10.474, 6.374], [9.833, 9.723, 6.121], [7.792, 6.409, 5.272], [1.422, 1.362, 13.478], [2.435, 0.14, 13.971], [3.943, 6.858, 6.482], [9.765, 0.573, 9.982], [7.516, 4.09, 8.894], [10.512, 8.276, 14.109], [2.828, 7.73, 5.669], [3.059, 2.506, 7.497], [2.815, 0.906, 7.727], [8.204, 8.92, 9.788], [5.22, 9.799, 13.738], [2.473, 2.789, 18.805], [8.411, 9.327, 15.719], [6.227, 5.353, 19.049], [0.873, 5.59, 21.952], [5.169, 0.323, 17.02], [8.024, 8.77, 17.675], [9.604, 0.425, 15.787], [2.624, 8.255, 20.847], [7.871, 5.591, 21.952], [8.4, 3.919, 11.67], [7.837, 6.912, 17.062], [7.873, 6.843, 20.368], [3.228, 2.031, 16.109], [9.622, 8.254, 20.85], [1.416, 4.067, 16.216], [7.87, 4.119, 20.564], [6.119, 3.003, 20.854], [0.871, 9.369, 20.564], [9.62, 4.443, 22.379], [7.873, 0.338, 21.958], [7.87, 1.592, 20.376], [7.461, 1.995, 13.032], [0.872, 0.338, 21.958], [6.126, 9.691, 22.379], [2.622, 4.441, 22.381], [1.683, 8.775, 14.932], [0.416, 1.746, 17.11], [7.874, 9.372, 20.561], [6.17, 8.717, 18.605], [4.241, 2.027, 17.984], [0.698, 9.733, 16.495], [6.117, 1.635, 22.33], [10.14, 5.492, 18.097], [2.62, 6.883, 22.319], [0.871, 3.8, 18.043], [6.122, 6.886, 22.322], [4.37, 5.591, 21.95], [3.73, 6.513, 15.347], [4.368, 4.118, 20.562], [9.62, 9.69, 22.382], [9.623, 1.633, 22.33], [4.354, 0.388, 15.074], [3.566, 9.144, 15.936], [7.927, 2.107, 18.038], [2.619, 1.631, 22.332], [1.016, 6.991, 18.1], [6.119, 4.445, 22.376], [4.275, 9.076, 17.831], [4.463, 6.978, 17.195], [7.676, 3.917, 17.012], [2.62, 3.0, 20.857], [0.871, 6.842, 20.366], [4.372, 6.843, 20.366], [2.624, 9.689, 22.377], [2.225, 5.438, 18.514], [9.624, 6.884, 22.324], [9.774, 8.25, 18.647], [2.532, 8.283, 18.738], [0.872, 1.591, 20.375], [8.768, 0.259, 17.844], [1.795, 7.138, 16.198], [9.62, 3.003, 20.856], [4.359, 5.494, 18.554], [4.369, 1.592, 20.374], [6.124, 8.255, 20.848], [4.426, 3.94, 17.439], [4.374, 0.338, 21.957], [4.376, 9.371, 20.563], [9.5, 3.083, 18.801], [8.011, 5.422, 18.251], [0.872, 4.118, 20.564], [10.485, 0.929, 14.086], [7.064, 3.135, 14.743], [1.976, 2.756, 14.059], [4.707, 8.017, 12.657], [6.124, 2.396, 18.754], [2.86, 7.571, 13.802], [3.007, 0.261, 18.273], [5.454, 2.114, 14.918], [0.978, 0.227, 18.364], [8.652, 8.065, 13.433], [9.184, 6.27, 12.579], [5.369, 6.982, 14.256]]}, "run_times": ["melt and quench of 2 cells with the learned potential PET-MAD, 64 runs (156 atoms): 1,996 to 5,693 s each on 4 vCPUs (AMD EPYC, Intel Xeon).", "r²SCAN relaxation, 128 runs (156 atoms): 351 to 2,498 s each on 16 vCPUs (AMD EPYC, Intel Xeon).", "HSE06 single point, 4 runs (156 atoms): 860 to 1,402 s each on 16 vCPUs (AMD EPYC, Intel Xeon)."]}